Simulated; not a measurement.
{"property": "XPS core-level shifts at a defect", "host": "bulk 2H-WS₂", "formula": "WS2", "space_group": "P6_3/mmc", "defect": "Cl on a site of S next to a vacancy of S", "symbol": "Cl_S–v_S(-1)", "charge": -1, "series": ["Core-level shifts of Cl in bulk 2H-WS₂", "Core-level shifts of the host's atoms around a guest on a site of S next to a vacancy of S in bulk 2H-WS₂"], "method": "Every value is calculated by DFT, and not measured, in the plane-wave PAW program VASP 6.6.1. The cell has 120 sites, on the measured lattice (Schutte et al., Journal of Solid State Chemistry, 1987, doi:10.1016/0022-4596(87)90057-0), with one mean-value k-point, a cutoff of 320 eV and the PAW files Cl_GW, S_GW and W_sv. The start is the lowest state of this charge in an earlier search of many sites, shapes and spins, in r²SCAN and HSE06. Its relaxation is in the meta-GGA r²SCAN, as a closed shell. That state's bonds, charges and core levels are used to choose at most three atoms, within 5.5 Å of the defect. On that structure, r²SCAN, the screened hybrid HSE06 and the GGA PBEsol give each one's binding energy as the difference of two total energies (ΔSCF), without and with a whole core hole. Its electron leaves the cell, the valence electrons relax, and the atoms and the other core electrons are held. The hole has no spin, and there is no spin–orbit coupling. Such an energy holds a constant of the PAW file, so only its shift is given, from a reference in the same supercell. Our own code aligns each cell with the perfect one by its far atoms' core levels, and takes out the potential of a charged defect's images, as Kumagai and Oba's point charges (Phys. Rev. B 89, 195205) in the crystal's calculated static permittivity. Bader charges are from critic2, with the smooth valence density summed in the whole density's basins, so they can differ from all-electron ones. The warm-ups start from neutral atoms' density, which in a charged cell draws a harmless warning from VASP's mixer (BRMIX).", "definitions": "A positive shift is to a higher binding energy. It's that between two peaks of one sample, with one Fermi level, in the limit of few defects. A defect that moves the Fermi level also moves all the peaks together, which isn't counted. A charged defect's own potential is counted, with no screening by free carriers or by a nearby defect of the other sign. The initial-state part is from the Kohn–Sham core level in the ground state, and the screening part is the rest, which is negative where the electrons screen the hole better than at the reference. The final state is the one that an SCF with a closed shell reached, and there are no satellites, widths or intensities. Few atoms lie beside a dilute defect, so a shift doesn't show that its peak could be seen. A small v is a vacancy.", "lab_check": "This method missed its lab check, whose mark was a mean miss of 25%. On 36 shifts of a host's atom with one or two known bonds changed, r²SCAN's mean miss was 0.63 eV, or 56% of the measured shifts' mean size (59% in HSE06 and 52% in PBEsol). Of the 34 that were measured at 0.3 eV or more, it gave 33 the right sign and 1 almost no shift, but it gave the smaller shift of Si–H in silicon the wrong sign. All are lines of O, C, Si, Ge or As, so no metal's line was checked, and none was measured at a lone defect in a bulk crystal. They are of the same bond at a surface, at an interface or in a film, where its strain, screening and charge differ. Our shift was too large in 13 of the 14 where our defect was charged (mostly O–H), and too small in 15 of the 22 where it was neutral. On 6 shifts between two forms of a guest, mostly in heavily doped or implanted samples, r²SCAN's mean miss was 2.55 eV (89%), with every sign right. Most of that miss is from two shifts in SiO₂ between forms of opposite charge, which it made about 2.5 times too large.", "known_error": "In our tests in r²SCAN, a cell about twice as large moved 35 shifts at 16 charged defects by a mean 0.02 eV (1.5% of their mean size) and at most 0.08, and 12 shifts at 6 neutral ones by a mean 0.04 eV (6%) and at most 0.15, at a deep defect in silicon. A cutoff of 600 eV with harder PAW files for the light elements moved 20 shifts by a mean 0.01 eV (0.7%). Like atoms' core levels in the perfect cells differ by up to 0.04 eV, and mostly by under 0.01, so a shift of under 0.1 eV means little. Searching 61 defects again, with three times the random moves, found a lower state at 7 of their 183 stable charges (4%).", "notes": ["In our tests on a few gas molecules, the frozen core of this PAW file for S made S 2p shifts about 6% larger than all-electron ΔSCF's in PySCF."], "lines": [{"line": "Cl 2p", "atom": "Cl1", "which": "the defect's own Cl", "neighbours_in_r²SCAN": "3 W at 2.43 to 2.44 Å and 2 S at 3.10 Å", "Bader_charge_in_r²SCAN_e": -0.54, "against": "the line of Cl_S(+1) in the same crystal", "shift_eV": {"r²SCAN": -1.13, "HSE06": -1.19, "PBEsol": -1.07}, "agreement_between_methods": "The three methods agree on the sign. They span 0.12 eV, or 11% of their mean size.", "parts_in_r²SCAN_eV": {"initial_state": -1.13, "screening": 0.0}, "alignment_and_images_included_in_r²SCAN_eV": -0.67, "reference_sites_in_r²SCAN": [{"neighbours": "3 W at 2.47 Å and 7 S at 3.16 to 3.17 Å", "Bader_charge_e": -0.51}]}, {"line": "W 4f", "atom": "W4", "which": "the W whose bonds the defect changes most, or one of several such, which is on or near a site of its own, 2.4 Å from the nearest part of the defect", "neighbours_in_r²SCAN": "4 S at 2.37 to 2.39 Å and 1 Cl at 2.43 Å", "Bader_charge_in_r²SCAN_e": 1.08, "against": "the line of W in the perfect crystal", "shift_eV": {"r²SCAN": -1.09, "HSE06": -1.19, "PBEsol": -1.01}, "agreement_between_methods": "The three methods agree on the sign. They span 0.18 eV, or 16% of their mean size.", "parts_in_r²SCAN_eV": {"initial_state": -0.95, "screening": -0.14}, "alignment_and_images_included_in_r²SCAN_eV": -0.38, "reference_sites_in_r²SCAN": [{"neighbours": "6 S at 2.40 Å", "Bader_charge_e": 1.36}]}, {"line": "S 2p", "atom": "S11", "which": "of the S at and around the defect, the one with the largest initial-state shift, which is on or near a site of its own, 3.1 Å from the nearest part of the defect", "neighbours_in_r²SCAN": "3 W at 2.40 to 2.46 Å and 1 Cl at 3.10 Å", "Bader_charge_in_r²SCAN_e": -0.71, "against": "the line of S in the perfect crystal", "shift_eV": {"r²SCAN": -0.65, "HSE06": -0.68, "PBEsol": -0.6}, "agreement_between_methods": "The three methods agree on the sign. They span 0.08 eV, or 12% of their mean size.", "parts_in_r²SCAN_eV": {"initial_state": -0.57, "screening": -0.08}, "alignment_and_images_included_in_r²SCAN_eV": -0.37, "reference_sites_in_r²SCAN": [{"neighbours": "3 W at 2.40 Å", "Bader_charge_e": -0.68}]}], "structure_in_r²SCAN": {"shape": "One Cl lies on a 3-fold site of S, with 3 W at 2.43 to 2.44 Å and 2 S at 3.10 Å. A 3-fold site of S is empty, 3.32 Å from the Cl.", "largest_force_eV_per_Å": 0.02, "triplet_above_the_closed_shell_at_this_structure_and_k_point_eV": 0.38, "nearest_and_most_shifted_atoms": {"columns": "atom, x, y and z (Å from the defect's middle), Bader charge (e), and initial-state shift (eV; Cl 2p, S 2p and W 4f) from its own site in the perfect crystal, or for one of the defect's own atoms from its reference", "rows": ["Cl1 0.000 0.019 1.658 -0.54 -1.13", "W2 1.400 -0.976 -0.075 +1.12 -0.62", "W3 -1.404 -0.994 -0.063 +1.10 -0.66", "W4 0.016 1.806 0.010 +1.08 -0.95", "S5 -2.999 -0.041 -1.624 -0.72 -0.54", "S6 3.003 -0.028 -1.632 -0.73 -0.55", "S7 -1.496 2.659 -1.634 -0.70 -0.47", "S8 1.509 2.664 -1.642 -0.70 -0.47", "S9 1.513 -2.713 -1.677 -0.70 -0.39", "S10 -1.511 -2.719 -1.675 -0.69 -0.39", "S11 -3.094 -0.048 1.453 -0.71 -0.57", "S12 3.096 -0.038 1.443 -0.71 -0.57", "S13 -1.574 2.755 1.506 -0.69 -0.46", "S14 1.590 2.765 1.506 -0.69 -0.45", "S15 1.584 -2.752 1.485 -0.69 -0.33", "S16 -1.578 -2.765 1.494 -0.68 -0.33", "W17 0.002 -3.681 -0.079 +1.30 -0.49"]}, "references": {"Cl_S(+1)": "One Cl lies on a 3-fold site of S, with 3 W at 2.47 Å and 7 S at 3.16 to 3.17 Å."}, "primitive_cell_Å": ["3.1530 0.0000 0.0000", "-1.5765 2.7306 0.0000", "0.0000 0.0000 12.3230"], "supercell_matrix": [[0, -4, 0], [1, 0, 1], [-5, -3, 0]], "nearest_image_Å": 12.6}, "run_times": ["r²SCAN relaxation in VASP, with core levels and a triplet's single point, 2 runs (119 to 120 atoms): 457 to 608 s each on 16 vCPUs (AMD EPYC).", "r²SCAN relaxation of the perfect cell in VASP, with core levels (120 atoms): 368 s on 16 vCPUs (AMD EPYC).", "r²SCAN single point in VASP, and its Bader charges in critic2, 3 runs (119 to 120 atoms): 146 to 195 s each on 16 vCPUs (AMD EPYC, Intel Xeon).", "r²SCAN single points without a core hole and with each, in VASP, from a semilocal warm-up, 4 runs (119 to 120 atoms): 224 to 860 s each on 16 vCPUs (AMD EPYC, Intel Xeon).", "HSE06 single point without a core hole, in VASP, from a semilocal warm-up, 3 runs (119 to 120 atoms): 772 to 841 s each on 16 vCPUs (AMD EPYC).", "HSE06 single point with a core hole, in VASP, from a semilocal warm-up, 6 runs (119 to 120 atoms): 808 to 1,372 s each on 16 vCPUs (AMD EPYC, Intel Xeon).", "PBEsol single points without a core hole and with each, in VASP, from a semilocal warm-up, 4 runs (119 to 120 atoms): 160 to 847 s each on 16 vCPUs (AMD EPYC, Intel Xeon).", "PBEsol single point without a core hole, in VASP, from a semilocal warm-up (120 atoms): 90 s on 16 vCPUs (Intel Xeon)."]}